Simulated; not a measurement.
{"formula": "BaCu2O3", "space_group": "Cmmm", "property": "shifts of the vibrations at Γ with pressure", "method": {"name": "harmonic modes at Γ, from force constants by displacements in r²SCAN, in cells with 2% less and more volume, with the shape and atoms relaxed, in the same magnetic order", "program": "The DFT code, with our own scripts for the modes and their slopes", "known_error": "We haven't tested a magnet's slopes against measurement, but in 14 insulators without moments, half of 62 measured slopes, all under 10 cm⁻¹ per GPa, were met within 0.4."}, "notes": ["A Grüneisen parameter is −d ln ν/d ln V, and a slope is that times the frequency over the bulk modulus, both at zero pressure and 0 K.", "In our tests, two codes' Grüneisen parameters differed by up to 0.15 for lines above 170 cm⁻¹, and mostly by up to 0.4 for those from 90 to 150, and none under 90 was compared. For a line near 90 cm⁻¹ that pressure softens fast, they were −5.9 and −4.4.", "Polar modes are taken at their transverse frequencies.", "The magnetic order lowers the symmetry, and so splits some lines. Their means are given.", "The remaining notes are on the crystal's structure and ground state.", "r²SCAN can choose the wrong magnetic order, or give one to a crystal that really has none."], "caution": "The crystal's structure or ground state is in some doubt; see the notes after the results.", "structure": {"cell": {"a": 3.969, "b": 11.59, "c": 3.893}, "sites": [["Ba", "2a", 0, 0, 0], ["Cu", "4j", 0, 0.3357, 0.5], ["O", "2c", 0.5, 0, 0.5], ["O", "4j", 0, 0.1737, 0.5]], "relaxed_in": "r²SCAN", "starting_structure": "a calculated one, made by putting other elements into a structure from the Materials Project or the Crystallography Open Database and relaxing it with the learned potential PET-OMat"}, "values": {"highest_mode_slope_cm-1_per_GPa": 4.3, "highest_mode_gruneisen_parameter": 0.61, "least_gruneisen_parameter_of_modes_from_50_cm-1": -0.4, "modes": [{"frequency_cm-1": 113, "symmetry": "B1u", "allowed_in": "infrared", "gruneisen_parameter": 2.5, "slope_cm-1_per_GPa": 3.3, "kinetic_energy_and_motion": "Ba 43%, Cu 33%, O 24%"}, {"frequency_cm-1": 122, "symmetry": "B3u", "allowed_in": "infrared", "gruneisen_parameter": 1.5, "slope_cm-1_per_GPa": 2.1, "kinetic_energy_and_motion": "Ba 55%, Cu 36%"}, {"frequency_cm-1": 134, "symmetry": "B2u", "allowed_in": "infrared", "gruneisen_parameter": 2.1, "slope_cm-1_per_GPa": 3.4, "kinetic_energy_and_motion": "Ba 56%, Cu 32%"}, {"frequency_cm-1": 141, "symmetry": "B3g", "allowed_in": "Raman", "gruneisen_parameter": -0.4, "slope_cm-1_per_GPa": -0.7, "kinetic_energy_and_motion": "Cu 90%"}, {"frequency_cm-1": 153, "symmetry": "B1u", "allowed_in": "infrared", "gruneisen_parameter": 5.2, "slope_cm-1_per_GPa": 9.2, "kinetic_energy_and_motion": "O 83%"}, {"frequency_cm-1": 209, "symmetry": "B3g", "allowed_in": "Raman", "gruneisen_parameter": 0.74, "slope_cm-1_per_GPa": 1.8, "kinetic_energy_and_motion": "O 90%"}, {"frequency_cm-1": 218, "symmetry": "B1g", "allowed_in": "Raman", "gruneisen_parameter": 0.53, "slope_cm-1_per_GPa": 1.4, "kinetic_energy_and_motion": "Cu 94%"}, {"frequency_cm-1": 272, "symmetry": "B1u", "allowed_in": "infrared", "gruneisen_parameter": 0.32, "slope_cm-1_per_GPa": 1.0, "kinetic_energy_and_motion": "O 78%, Cu 22%"}, {"frequency_cm-1": 273, "symmetry": "B3u", "allowed_in": "infrared", "gruneisen_parameter": 1.73, "slope_cm-1_per_GPa": 5.5, "kinetic_energy_and_motion": "O 94%"}, {"frequency_cm-1": 307, "symmetry": "Ag", "allowed_in": "Raman", "gruneisen_parameter": 0.55, "slope_cm-1_per_GPa": 2.0, "kinetic_energy_and_motion": "Cu 91%"}, {"frequency_cm-1": 441, "symmetry": "B3u", "allowed_in": "infrared", "gruneisen_parameter": 1.58, "slope_cm-1_per_GPa": 8.2, "kinetic_energy_and_motion": "O 82%, Cu 18%; stretches Cu–O"}, {"frequency_cm-1": 513, "symmetry": "B1g", "allowed_in": "Raman", "gruneisen_parameter": 1.21, "slope_cm-1_per_GPa": 7.3, "kinetic_energy_and_motion": "O 94%; stretches Cu–O"}, {"frequency_cm-1": 537, "symmetry": "B2u", "allowed_in": "infrared", "gruneisen_parameter": 0.68, "slope_cm-1_per_GPa": 4.3, "kinetic_energy_and_motion": "O 85%, Cu 15%; stretches Cu–O"}, {"frequency_cm-1": 551, "symmetry": "Ag", "allowed_in": "Raman", "gruneisen_parameter": 0.82, "slope_cm-1_per_GPa": 5.3, "kinetic_energy_and_motion": "O 91%; stretches Cu–O"}, {"frequency_cm-1": 593, "symmetry": "B2u", "allowed_in": "infrared", "gruneisen_parameter": 0.61, "slope_cm-1_per_GPa": 4.3, "kinetic_energy_and_motion": "O 88%; stretches Cu–O"}], "bulk_modulus_GPa": 85, "percent_change_of_axes_for_1_percent_of_volume": {"a": 0.2, "b": 0.11, "c": 0.69}}, "ground_state": {"method": "r²SCAN", "program": "dft", "energy_above_hull_meV_per_atom": 11, "magnetic_order": "antiferromagnetic"}, "notes_on_the_results": {"notes": ["A separate calculation of its harmonic spectrum, by frozen waves, found no imaginary mode at its own wavevectors.", "The remaining notes are on the crystal's structure and ground state.", "Without a U, the gap in r²SCAN of a compound with moments on an open d shell can be several times too narrow."]}, "run_times": {"this_property": ["r²SCAN relaxation in a fixed cell, 7 runs (12 atoms, 200 k-points, spin-polarised): from 21 s (1 step) to 38 s (4 steps) on 16 vCPUs (Intel Xeon), summing to 3.3 min.", "r²SCAN finite-difference Γ-point phonons with their ground state, 3 runs (12 atoms, 147 k-points, spin-polarised): 3.0 to 5.7 min each on 16 vCPUs (Intel Xeon), summing to 12 min.", "Together these used 4.1 vCPU-hours."]}}